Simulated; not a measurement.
{"formula": "Fe3Pd6Al", "space_group": "P2_1/m", "property": "relaxed structure and formation energy", "method": {"name": "r²SCAN", "program": "dft", "known_error": "On magnetic metals in our tests, it missed measured formation enthalpies by 0.08 eV per atom and volumes by 2% on average. Its competing phases and elements may have used any of our builds. Put on one zero, their energies agreed within 0.13 meV per atom in nine of ten, but about one magnetic run in fifty ended in another state."}, "notes": ["A learned potential took the relaxation's first steps, and DFT finished it. No distortion of lower symmetry was looked for, except any that an order of spins or orbitals brings, so the crystal may be unstable against one.", "The hull is built from a list of measured and predicted phases of these elements, in the same method. Most of those were relaxed by a learned potential and then loosely by DFT, which in a few left the potential's cell as it was.", "In our tests the cohesive energies of 22 transition metals missed by 0.4 eV per atom on average, and a compound carries its elements' errors in proportion.", "The states at the Fermi level are averaged over about 0.1 eV.", "A label such as Fe1 counts that element's sites, in the structure's order.", "The formation energy is relative to ferromagnetic bcc Fe, fcc Pd (ferromagnetic in r²SCAN, unlike the real metal; the moments lower that metal by about 10 meV per Pd atom) and fcc Al.", "Our list of phases has no other structure of this formula, so none was compared.", "r²SCAN puts the magnetic metals Cr, Fe and Co too low in energy beside many of their compounds, so one that has been made can seem unstable, most of all where that element is among its competing phases. In our tests, the formation energies of CoSb, Co₂P, Zr₂Co, HfCo₂, FeGe, FeSi and Cr₃Si lay about 0.1 to 0.2 eV per atom above measured ones, but those of Pt's alloys with Cr or Fe (CrPt₃, FePt, FePt₃ and Fe₃Pt) lay about as far below.", "r²SCAN can give a metal moments that are too large, or that the real one lacks, and can choose the wrong order."], "values": {"formation_energy_eV_per_atom": -0.306, "energy_above_hull_meV_per_atom": 41, "cohesive_energy_eV_per_atom": 4.52, "band_gap_eV": 0.0, "states_at_fermi_level_per_eV_per_atom": 0.44, "unenhanced_sommerfeld_coefficient_mJ_per_K2_per_mol_of_atoms": 1.05, "density_g_per_cm3": 9.79, "volume_Å3_per_atom": 14.13, "magnetic_order": "ferromagnetic", "kind_of_order_is_decided_in_this_method": true, "net_moment_μB_per_formula_unit": 11.07, "dimensions_of_bonding": 3, "is_polar": false, "nearest_neighbours_Å": {"Fe–Pd": 2.57, "Pd–Al": 2.59, "Pd–Pd": 2.67}, "neighbours": {"Fe1 and Fe3": "8 Pd at 2.57 to 2.87 Å and 4 Fe at 2.74 to 2.92 Å [cuboctahedron]", "Fe2": "10 Pd at 2.62 to 2.82 Å and 2 Fe at 2.76 Å [cuboctahedron]", "Pd1": "5 Fe at 2.57 to 2.81 Å, 1 Al at 2.70 Å and 6 Pd (2 at 2.77, 2 at 2.80 and 2 at 2.82 Å) [cuboctahedron]", "Pd2": "3 Al (2 at 2.62 and 1 at 2.70 Å), 4 Fe (1 at 2.68, 2 at 2.72 and 1 at 2.82 Å) and 5 Pd (2 at 2.74, 1 at 2.75 and 2 at 2.77 Å) [cuboctahedron]", "Pd3": "4 Fe (1 at 2.58, 2 at 2.65 and 1 at 2.77 Å), 1 Al at 2.59 Å and 7 Pd at 2.67 to 2.84 Å [cuboctahedron]", "Pd4": "8 Pd at 2.67 to 2.77 Å, 2 Al at 2.70 Å and 2 Fe at 2.71 Å [cuboctahedron]", "Pd5": "3 Al (2 at 2.62 and 1 at 2.84 Å), 4 Fe (2 at 2.66, 1 at 2.68 and 1 at 2.87 Å) and 5 Pd (1 at 2.72, 2 at 2.74 and 2 at 2.82 Å) [cuboctahedron]", "Pd6": "7 Fe at 2.62 to 2.73 Å and 5 Pd (1 at 2.70, 2 at 2.72 and 2 at 2.80 Å) [cuboctahedron]", "Al": "10 Pd at 2.59 to 2.84 Å and 2 Al at 3.07 Å [cuboctahedron]"}, "shortest_distances_of_other_pairs_Å": {"Fe–Al": 3.57}, "lowest_mixture_of_other_formulas": [{"formula": "FePd2", "space_group": "I4/mmm", "share_of_atoms": 0.54, "formation_energy_eV_per_atom": -0.161, "structure_is_from": "Alexandria"}, {"formula": "Pd2Al", "space_group": "Pnma", "share_of_atoms": 0.3, "formation_energy_eV_per_atom": -0.828, "structure_is_from": "the Materials Project"}, {"formula": "Fe3Pd", "space_group": "P4/nmm", "share_of_atoms": 0.16, "formation_energy_eV_per_atom": -0.07, "structure_is_from": "our own calculations"}], "energy_above_that_mixture_meV_per_atom": 41}, "structure": {"cell": {"a": 8.364, "b": 3.884, "c": 8.721, "beta": 93.89}, "sites": [["Fe", "2e", 0.0611, 0.25, 0.393], ["Fe", "2e", 0.2493, 0.25, -0.0018], ["Fe", "2e", 0.8412, 0.25, 0.8008], ["Pd", "2e", 0.1267, 0.25, 0.6901], ["Pd", "2e", 0.3634, 0.25, 0.3103], ["Pd", "2e", 0.5562, 0.25, 0.8981], ["Pd", "2e", 0.6615, 0.25, 0.1945], ["Pd", "2e", 0.7445, 0.25, 0.501], ["Pd", "2e", 0.962, 0.25, 0.1002], ["Al", "2e", 0.4347, 0.25, 0.6167]], "relaxed_in": "r²SCAN", "before_relaxation": {"source": "a calculated one from the Alexandria database", "space_group": "P2_1/m", "cell": {"a": 8.441, "b": 3.901, "c": 8.746, "beta": 92.97}, "sites": [["Fe", "2e", 0.0564, 0.25, 0.3968], ["Fe", "2e", 0.2493, 0.25, 0.0019], ["Fe", "2e", 0.8453, 0.25, 0.7954], ["Pd", "2e", 0.1323, 0.25, 0.6948], ["Pd", "2e", 0.3585, 0.25, 0.3104], ["Pd", "2e", 0.5579, 0.25, 0.8976], ["Pd", "2e", 0.6583, 0.25, 0.1936], ["Pd", "2e", 0.7457, 0.25, 0.4989], ["Pd", "2e", 0.9609, 0.25, 0.0997], ["Al", "2e", 0.4365, 0.25, 0.6174]]}}, "run_times": {"relaxation_and_ground_state": ["The learned potential PET-OMat, first guess at the structure, which DFT may not use (20 atoms): 7 s on 4 vCPUs (AMD EPYC).", "r²SCAN single point (20 atoms, 36 k-points, spin-polarised): 50 s on 4 vCPUs (Intel Xeon).", "r²SCAN single point, 44 runs: from 20 s (20 atoms, 160 k-points, spin-polarised, light settings) to 3.3 min (40 atoms, 96 k-points, spin-polarised, light settings) on 16 vCPUs, summing to 54 min.", "r²SCAN relaxation, 5 runs (spin-polarised): from 84 s (20 atoms, 150 k-points, 11 steps) to 3.7 min (20 atoms, 330 k-points, 5 steps) on 16 vCPUs, summing to 12 min.", "r²SCAN single point with band energies, 2 runs (20 atoms, 336 k-points, spin-polarised): 1.8 min (bands at 126 k-points) and 2.3 min (bands at 127 k-points) on 16 vCPUs (Intel Xeon).", "Together these used 19 vCPU-hours."]}}